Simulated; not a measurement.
{"formula": "TaGe2", "space_group": "I4/mmm", "property": "orbital make-up of the electronic states", "method": {"name": "r²SCAN, with Löwdin's projections of the states", "program": "our DFT code", "known_error": "In our tests on 61 crystals, our DFT code and VASP agreed within 0.05 eV on a centre and 1 point on a share nine times in ten, but another choice of orbitals often changes a share by 10 to 60% of itself, and typically moves a centre by 0.1 eV, or by 0.3 for an early metal's d and 0.7 for a metal's p."}, "notes": ["Our DFT code projects the states on free atoms' orbitals, made orthogonal by Löwdin's method, and our own script averages over energy, so counts and shares are approximate.", "A shell's centre is the mean energy of the middle 80% of its filled states, over all its element's atoms, and its marks are the means around their 10% and 90% points. Its count includes its share of the bonds, so a formally empty shell has one too.", "Energies are from the Fermi level, and states are counted down to −17 eV. A shell may have gaps between its marks, so its centre is a mean and needn't be a level. Weight in a distant band can pull a mark far out, and the centre too.", "Densities of states are of both spins, and are converged to about 5%, except beside narrow peaks and in dips. Those at the Fermi level are averaged over about 0.1 eV, so beside a steep edge they take in its tail.", "The rest of the states lies in shells that aren't named, such as most elements' outer s, or in no orbital, as between the atoms. Most metals' empty p shells aren't projected on, so their neighbours' counts and shares take in part of that weight.", "These states are calculated without spin–orbit coupling, which would split Ta 5d."], "caution": "The crystal's structure or ground state is in some doubt; see the notes after the results.", "structure": {"cell": {"a": 3.378, "c": 8.457}, "sites": [["Ta", "2a", 0, 0, 0], ["Ge", "4e", 0, 0, 0.3362]], "relaxed_in": "r²SCAN", "starting_structure": "a calculated one from the Alexandria database"}, "values": {"filled_shells": {"Ta 5d": {"electrons_per_atom": 4.2, "centre_eV": -2.29, "lower_mark_eV": -7.4, "upper_mark_eV": -0.6}, "Ge 4s": {"electrons_per_atom": 1.4, "centre_eV": -8.35, "lower_mark_eV": -11.8, "upper_mark_eV": -2.8}, "Ge 4p": {"electrons_per_atom": 2.7, "centre_eV": -3.63, "lower_mark_eV": -9.2, "upper_mark_eV": -1.0}}, "states_at_the_fermi_level_per_eV_per_atom": 0.25, "mean_states_per_eV_per_atom_in_ranges_from_the_fermi_level": {"−1.5 to 0 eV": 0.77, "−0.3 to 0 eV": 0.29, "0 to 0.3 eV": 0.23, "0 to 1.5 eV": 0.29}, "shares_at_the_fermi_level_percent": {"Ta 5d": 63, "Ge 4p": 29, "Ge 4s": 5, "the rest": 2}, "states_at_the_fermi_level_per_eV_per_atom_of_its_element": {"Ta 5d": 0.48, "Ge 4s": 0.018, "Ge 4p": 0.11}}, "ground_state": {"method": "r²SCAN", "program": "our DFT code", "energy_above_hull_meV_per_atom": 77, "magnetic_order": "none"}, "notes_on_the_results": {"notes": ["Within 1.5 eV of the Fermi level the density of states, per eV and atom and averaged over about 0.1 eV, is highest (1.86) at −1.20 eV. It stays above half of that from −1.48 to −0.98 eV. Within 1.5 eV of the Fermi level it is lowest (0.21) at +0.40 eV.", "The remaining notes are on the crystal's structure and ground state.", "Another structure of this formula, a measured one (COD 1528656) in space group P6_222, lies 51 meV per atom below the crystal."]}, "run_times": {"this_property": ["Our DFT code, r²SCAN single point with density of states (3 atoms, 11×11×11 k-mesh, 21×21×21 k-mesh for the density of states): 20 s on 4 vCPUs (AMD EPYC)."]}}